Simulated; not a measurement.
{"formula": "Ac3WO7", "space_group": "Cmcm", "property": "orbital make-up of the electronic states", "method": {"name": "r²SCAN+U (U = 3 eV on W), with Löwdin's projections of the states", "program": "our DFT code", "known_error": "In our tests on eleven compounds of Cr to Ni, VASP's U, which acts on other orbitals than our DFT code's, gave the d states 1 to 9 points more of the valence edge, in one made the lowest empty state another band's, and moved the d states' centre up by up to 0.4 eV and the anion's p down by up to 0.6 in the five where those were compared, while another choice of orbitals often changes a share by 10 to 60% of itself."}, "notes": ["Our DFT code projects the states on free atoms' orbitals, made orthogonal by Löwdin's method, and our own script averages over energy, so counts and shares are approximate.", "A shell's centre is the mean energy of the middle 80% of its filled states, over all its element's atoms, and its marks are the means around their 10% and 90% points. Its count includes its share of the bonds, so a formally empty shell has one too.", "What a shell has below the lowest energy that is counted, as in the 2s bands of N, O and F, is left out, so its count can be short.", "Energies are from the valence-band top, and states are counted down to −12 eV. A shell may have gaps between its marks, so its centre is a mean and needn't be a level. Weight in a distant band can pull a mark far out, and the centre too.", "The U lowers the filled states of the shell that it acts on and raises the empty ones, so these figures depend on its size.", "The shares of the highest filled and the lowest empty state are means over any states that are degenerate with them. Those within 0.3 eV can differ, since a flatter band nearby can outweigh that state.", "The rest of the states lies in shells that aren't named, such as most elements' outer s, or in no orbital, as between the atoms. Most metals' empty p shells aren't projected on, so their neighbours' counts and shares take in part of that weight.", "The d shell of Ac is wide enough to take in part of the neighbours' states, so its weight in the filled states can be too high.", "The f shell of Ac is empty in the free atom, so its count is mixed in from other states, and its weight in the filled states depends much on the projection.", "These states are calculated without spin–orbit coupling, which would split W 5d.", "The remaining notes are on the crystal's structure and ground state.", "The gap in r²SCAN+U may be too narrow, but a U on Mo or W can also open a gap in a crystal that is really a metal.", "The magnetic orders were compared without spin–orbit coupling, which is strong on W, and can change which is lowest.", "r²SCAN+U can choose the wrong magnetic order, or give one to a crystal that really has none.", "A U can give moments to a compound with one d electron that really has none, as it does the metal SrVO₃, and VO₂, whose ions really pair."], "caution": "The crystal's structure or ground state is in some doubt; see the notes after the results.", "structure": {"cell": {"a": 7.953, "b": 11.353, "c": 8.01}, "sites": [["Ac", "4a", 0, 0, 0], ["Ac", "8g", 0.2343, 0.2662, 0.25], ["W", "4b", 0, 0.5, 0], ["O", "4c", 0, 0.1314, 0.25], ["O", "4c", 0, 0.4461, 0.25], ["O", "4c", 0, 0.8702, 0.25], ["O", "16h", 0.1845, 0.3836, 0.5242]], "relaxed_in": "r²SCAN+U (U = 3 eV on W)", "starting_structure": "a calculated one from the Alexandria database"}, "values": {"filled_shells": {"Ac 6d": {"electrons_per_atom": 1.0, "centre_eV": -3.91, "lower_mark_eV": -5.5, "upper_mark_eV": -2.6}, "Ac 5f": {"electrons_per_atom": 0.4, "centre_eV": -3.22, "lower_mark_eV": -5.1, "upper_mark_eV": -2.2}, "W 5d": {"electrons_per_atom": 3.2, "centre_eV": -4.73, "lower_mark_eV": -6.2, "upper_mark_eV": -0.4}, "O 2p": {"electrons_per_atom": 4.7, "centre_eV": -3.54, "lower_mark_eV": -5.5, "upper_mark_eV": -2.3}}, "shares_within_0.3_eV_of_the_valence_band_top_percent": {"W 5d": 50, "O 2p": 42, "Ac 6d": 3, "Ac 5f": 2, "the rest": 4}, "shares_within_0.3_eV_of_the_conduction_band_bottom_percent": {"W 5d": 74, "O 2p": 19, "Ac 6d": 4, "Ac 5f": 1, "the rest": 2}, "shares_of_the_highest_filled_state_percent": {"W 5d": 47, "O 2p": 45, "Ac 6d": 3, "Ac 5f": 1, "the rest": 4}, "shares_of_the_lowest_empty_state_percent": {"W 5d": 78, "O 2p": 14, "Ac 6d": 6, "Ac 5f": 1, "the rest": 1}}, "ground_state": {"method": "r²SCAN+U", "program": "our DFT code", "energy_above_hull_meV_per_atom": 41, "magnetic_order": "antiferromagnetic"}, "notes_on_the_results": {"notes": ["The remaining notes are on the crystal's structure and ground state.", "The lowest calculated mixture of competing phases rests on the fitted energy of W, with which that metal's compounds are usually off by 0.1 eV for each of its atoms, and seldom by over 0.3. Alloys and other metal-rich compounds of W are left out in r²SCAN+U, and one of them might lower the mixture.", "The electrons with a U may settle in several states, and this is the lowest that a search found in this cell."]}, "run_times": {"this_property": ["Our DFT code, r²SCAN+U single point with density of states (22 atoms, 48 k-points, 567-point k-mesh for the density of states, spin-polarised): 5.8 min on 16 vCPUs (Intel Xeon)."]}}